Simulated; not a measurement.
{"formula": "Y5AgGa4", "space_group": "P4/mmm", "property": "optical response and colour of a metal", "method": {"name": "r²SCAN", "program": "dft", "known_error": "In our tests on 21 metals, its reflectance near 633 nm missed the measured one by 4 percentage points in the median, but by 19 to 28 in copper, TiN and AuAl₂, and in an earlier test by 38 in VN."}, "notes": ["The spectrum is that of independent particles, without local fields or spin–orbit coupling. The free electrons' damping isn't calculated, but taken as 0.1 eV. The transitions between bands are smeared by 0.1 eV, and their lifetimes, which would smooth peaks and dips, are left out.", "A reflectance is a flat surface's at normal incidence, and the colour is that of its mirror reflection in daylight. They and ε are means over polarisations. The film is free-standing and has that mean ε, and the sunlight is AM1.5G. The sphere is far smaller than the wavelength, and a value for a range is a mean over photon energy.", "The lowest plasmon is taken as the first energy at which ε₁ rises through zero with an ε₂ under 2, or under 5 if that zero is sharp. The strongest peak of energy loss can lie far higher. Over 8 eV ε₁ often grazes zero, so the plasmon can be many eV wide, and another zero could have counted. Its energy hasn't been tested against measurement."], "values": {"unscreened_plasma_energy_of_free_electrons_eV": 3.01, "least_unscreened_plasma_energy_over_polarisations_eV": 1.89, "polarisation_of_plasmon_and_onset": "across c", "lowest_plasmon_eV": 13.24, "interband_onset_eV": null, "reflectance_percent": {"450 nm": 60, "550 nm": 60, "633 nm": 60, "650 nm": 60}, "permittivity_at_633_nm": {"ε1": -2.9, "ε2": 26}, "interband_ε2": {"0.5 eV": 29, "0.75 eV": 27, "1 eV": 35, "1.25 eV": 44, "1.5 eV": 35, "2 eV": 26, "3 eV": 13, "5 eV": 5.2}, "plasmonic_quality_−ε1/ε2_at_633_nm": 0.11, "colour_CIELAB": {"L*": 82, "a*": 0, "b*": 0, "C*": 0}, "sunlight_absorbed_by_an_opaque_piece_percent": 40, "daylight_through_a_10_nm_film_percent": 18, "width_of_hyperbolic_range_eV": 0.0, "absorption_of_a_small_sphere_in_water_um2_per_um3": {"400 to 700 nm": 14, "700 to 1350 nm": 3.6}, "mean_interband_ε2_from_800_to_2500_nm": 34}, "structure": {"cell": {"a": 3.571, "c": 17.981}, "sites": [["Y", "1a", 0, 0, 0], ["Y", "2g", 0, 0, 0.198], ["Y", "2g", 0, 0, 0.3963], ["Ag", "1d", 0.5, 0.5, 0.5], ["Ga", "2h", 0.5, 0.5, 0.0986], ["Ga", "2h", 0.5, 0.5, 0.2986]], "relaxed_in": "r²SCAN", "starting_structure": "a calculated one from the Alexandria database"}, "ground_state": {"method": "r²SCAN", "program": "dft", "energy_above_hull_meV_per_atom": 91, "magnetic_order": "none"}, "notes_on_the_results": {"notes": ["The free electrons' plasma energy is 3.01 eV (3.4 across c and 1.9 along c). The plasmon is given for light polarised across c, where the crystal conducts best. That polarisation's ε₁ first rises through zero at 0.60 eV, but with an ε₂ of 23 that is too damped to count as a plasmon. The lowest zero that is sharp, or has little loss, is the plasmon at 13.24 eV.", "Up to 8 eV, the mean ε₂ of the transitions between bands has local peaks of 44 at 1.2 eV and 6.6 at 6.2 eV. For light polarised across c, the ε₂ of the transitions between bands is already over 1 at 0.3 eV, the lowest energy that is looked at, so no onset is given. A clear window, in which it stays under 1 just above the plasmon, is looked for only where the plasmon lies under 5 eV.", "At 633 nm, depending on the polarisation, it reflects 61% across c and 58% along c, a contrast of 2 points by the unrounded values.", "The absorption of a small sphere of it in water has no strong, clear peak between 0.5 and 5 eV, but rises to 90 μm² per μm³ by 5 eV. The sphere's plasmon needs ε₁ near −3.5 and a small ε₂.", "From 1.35 eV to 1.70 eV, ε₁ is negative for one polarisation and positive for another, and that is the widest of several such stretches. But to count as hyperbolic it has to be larger in size than ε₂ in both, and no such range is 0.05 eV wide. Within that stretch it comes nearest at 1.63 eV, where ε is 2.1 + 34i across c and −1.9 + 30i along c."]}, "run_times": {"this_property": ["r²SCAN single point with independent-particle optics (10 atoms, 288 k-points, 157 bands, k·p interpolation between the k-points): 2.1 min on 4 vCPUs (AMD EPYC)."]}}